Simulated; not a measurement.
{"material": "amorphous SiO₂/largely crystalline HfO₂ with an oxide layer of Sn", "family": "dipole layers between amorphous silica and largely crystalline hafnia", "design": {"dopant": "Sn", "codopant": null, "share": 50}, "added_cations_1e14_per_cm2": {"Sn": 7.26}, "method": "Learned potentials made this structure. NEP89 quenched the two films, and PET-MAD relaxed them, and then, with every mass set to 25 u, melted the middle of the stack at 5000 K, held it at 3200 K for 4.5 ps, cooled it to 1400 K in 9 ps and then to 100 K, and relaxed it. r²SCAN at 500 eV (PAW, Γ point, dipole correction) then relaxed it for up to 12 steps, towards 0.12 eV/Å. Atoms tagged 0 stayed where the potentials put them, and those tagged 2 moved as one body. The undoped stacks' and crystalline oxides' values were calculated beforehand in the DFT code, with the same PAW files. A threshold shift is the vacuum step of a blank, which is the same stack with a layer of HfO₂, less this stack's.", "check_against_measurements": "This method missed its check: for six elements, differences between mean shifts were 0.32 V off, where 0.25 was allowed and predicting no change gives 0.44. That supports a large change's direction, and not its size. The other quantities are unchecked. No measured shift was compared for Sn.", "limits": "There is no silicon channel, gate metal or fixed charge, and the layer was put at the interface by hand. The potentials have no explicit long-range electrostatics. PET-MAD's energies favour large dipoles more than r²SCAN's do, so it probably exaggerates differences between layers. The slab's free faces can set its gap. The melt's height is fixed by an assumed volume for each oxide, which the added thickness mostly repeats.", "note": "This is one small glass. Its step scatters from glass to glass by 0.6 to 1.2 V, depending on the layer, so only the mean of many is a prediction. A state's shares are as the DFT code divides it among the atoms, and another division would give other shares.", "zero_of_the_shifts": "The blank only adds HfO₂ to HfO₂, which should shift nothing, yet its vacuum step lies 0.26 ± 0.05 V from that of the stack with no layer, for an unknown cause. So the zero of these shifts is unsure by about that much, and those from the blank were mostly more negative than the measured ones. This layer's mean shift is negative from the blank and positive from the stack with no layer, so the calculation doesn't show which way it moves a threshold.", "threshold_shift_of_all_cells_V": {"mean": -0.005, "standard_error": 0.066, "cells": 121, "mean_from_the_stack_with_no_layer": 0.246}, "r2SCAN": {"vacuum_step_hafnia_less_silica_eV": -0.876, "slab_gap_eV": 3.041, "highest_filled_state_shares": {"O": 0.95, "Si": 0.03, "Hf": 0.0, "Sn": 0.02}, "lowest_empty_state_shares": {"O": 0.58, "Si": 0.02, "Hf": 0.08, "Sn": 0.32}, "threshold_shift_V": -0.901, "largest_force_left_eV_per_angstrom": 0.76, "dopants": {"Sn": {"effective_coordination_number": 3.98, "oxygen_bond_angstrom": 2.019, "share_of_its_oxygens_on_Si": 0.46, "share_of_its_oxygens_on_Hf": 0.61}}, "Si_O_Si_bridges": 38, "oxygens_on_one_Si": 20, "O_O_bonds": 2}, "structure_from_the_learned_potentials": {"cell_angstrom": [10.5, 10.5, 30.0], "elements": "O O Si O Si Si Si O O O O Si O O O O O O O Si O Si O Si O Si Si O O Si O Si O O O O O Si O O Si O Si Si O O Si O O O O Si Si O O O Si O Si O O O O O O O O Si O Si Si O O O O O Hf O O Hf Hf Hf O O Hf O O O O O Hf O O Hf Hf Hf Hf O O O O O Hf O Hf O O O Hf O O O O O O O Hf Hf Hf Hf Hf O Hf Hf O O O O O O Hf O O Hf O O O Hf O O Hf O O O O Sn O Sn O Sn O O O O O O O O Sn Sn Sn O Sn O O O Sn O", "tags": "101011100100100101101010100100100100001110111010000001001110011101100010112121111111211222211212121111211221211222221111112121111111211112211111111111111111111111111111", "positions_angstrom": [[9.672, 0.368, 12.471], [4.858, 1.587, 7.773], [4.928, 6.791, 9.699], [4.294, 5.002, 6.851], [3.113, 0.528, 18.556], [1.732, 3.36, 12.816], [7.878, 5.716, 16.169], [9.667, 4.363, 6.256], [8.791, 8.791, 8.399], [2.488, 1.778, 17.681], [9.619, 6.216, 7.919], [8.195, 3.984, 6.876], [4.016, 5.849, 10.634], [8.882, 0.385, 5.304], [7.023, 5.058, 6.52], [9.064, 3.036, 10.843], [2.601, 3.229, 6.04], [1.603, 10.223, 11.745], [8.11, 5.393, 10.563], [2.325, 1.642, 6.14], [4.071, 9.923, 17.856], [7.65, 1.052, 6.15], [1.992, 7.085, 11.707], [9.894, 7.629, 8.655], [5.734, 7.83, 10.653], [5.708, 5.776, 7.108], [1.197, 8.036, 6.38], [10.058, 6.041, 12.273], [0.794, 8.129, 7.977], [0.125, 5.529, 6.825], [6.061, 8.724, 13.305], [8.999, 10.402, 8.405], [2.305, 1.253, 7.744], [3.013, 3.528, 15.322], [0.942, 1.291, 5.398], [7.701, 0.554, 7.702], [5.988, 5.991, 8.696], [3.509, 1.893, 8.65], [3.636, 1.208, 10.04], [7.492, 6.908, 12.469], [3.236, 6.076, 12.06], [0.524, 9.231, 5.527], [6.72, 8.216, 11.898], [0.517, 10.091, 12.946], [3.977, 1.209, 19.757], [8.339, 3.732, 8.473], [0.396, 7.328, 11.736], [3.242, 3.494, 8.66], [4.696, 9.592, 7.216], [5.389, 7.23, 6.446], [7.774, 2.646, 6.097], [4.857, 0.524, 6.515], [4.173, 8.086, 7.124], [6.422, 3.27, 10.255], [3.883, 7.493, 8.618], [3.593, 0.827, 5.531], [7.945, 3.879, 10.04], [8.482, 3.178, 17.309], [8.479, 5.672, 12.137], [1.544, 5.079, 7.485], [6.196, 0.616, 5.617], [0.989, 0.156, 14.375], [4.324, 6.549, 13.129], [10.256, 7.587, 10.24], [0.556, 6.672, 5.759], [9.161, 0.462, 9.921], [2.474, 4.741, 12.546], [10.387, 0.167, 5.884], [2.803, 8.039, 6.263], [2.924, 4.26, 7.255], [8.458, 0.214, 11.443], [10.269, 0.291, 7.495], [5.039, 2.622, 21.421], [8.431, 0.901, 21.821], [6.048, 4.402, 22.872], [7.222, 9.646, 20.229], [1.773, 6.148, 23.849], [5.054, 6.338, 21.14], [4.969, 2.932, 17.271], [1.606, 6.147, 19.12], [6.376, 9.664, 17.542], [5.244, 0.066, 14.482], [8.084, 6.039, 17.766], [8.489, 8.021, 21.849], [9.458, 0.9, 23.627], [6.752, 1.12, 18.338], [9.904, 2.287, 19.385], [6.046, 0.902, 22.879], [8.244, 2.65, 23.973], [3.103, 7.9, 23.81], [6.936, 6.154, 22.254], [5.63, 7.864, 18.284], [8.205, 9.077, 17.938], [1.773, 9.646, 23.852], [3.947, 7.877, 21.935], [6.937, 2.651, 22.254], [5.473, 2.681, 19.318], [8.242, 6.144, 23.969], [7.293, 1.163, 11.934], [2.67, 7.777, 20.207], [2.62, 6.114, 22.046], [7.467, 6.347, 20.209], [9.46, 4.4, 23.614], [7.365, 2.627, 20.229], [2.118, 1.786, 15.364], [3.099, 0.898, 23.8], [0.022, 2.642, 22.91], [6.714, 0.367, 15.932], [6.936, 9.652, 22.257], [8.456, 4.407, 21.834], [1.927, 4.678, 17.532], [8.242, 9.646, 23.98], [0.021, 6.148, 22.913], [0.02, 9.646, 22.922], [6.046, 7.902, 22.881], [0.733, 4.395, 24.687], [3.468, 4.291, 21.581], [4.062, 0.92, 22.009], [6.796, 2.453, 16.307], [8.502, 4.279, 19.05], [3.682, 7.928, 17.106], [9.413, 5.402, 15.601], [9.458, 7.9, 23.622], [8.595, 8.061, 19.647], [3.101, 4.402, 23.799], [1.924, 4.309, 20.152], [9.789, 9.838, 19.991], [2.4, 9.723, 21.944], [1.785, 10.344, 19.135], [0.61, 3.254, 13.961], [5.594, 6.055, 19.197], [4.884, 9.634, 21.512], [0.733, 0.9, 24.696], [8.478, 0.842, 19.734], [4.662, 0.145, 12.596], [7.33, 7.011, 15.36], [6.511, 4.36, 18.643], [1.772, 2.647, 23.847], [0.732, 7.894, 24.694], [5.793, 2.145, 14.398], [1.127, 9.102, 20.435], [4.409, 4.312, 19.751], [1.67, 7.639, 17.67], [2.575, 2.513, 21.998], [10.357, 4.931, 18.801], [3.774, 4.52, 16.78], [5.959, 3.64, 11.594], [9.713, 3.494, 15.416], [5.239, 8.803, 15.801], [3.109, 0.928, 11.853], [2.704, 8.098, 15.362], [3.63, 0.551, 15.396], [7.823, 9.234, 11.304], [1.388, 2.636, 11.394], [6.859, 4.482, 15.787], [2.795, 2.206, 13.324], [0.47, 2.474, 16.541], [0.045, 7.405, 19.878], [5.539, 7.173, 14.567], [7.139, 2.768, 13.067], [0.207, 2.524, 9.756], [0.111, 8.496, 12.839], [1.007, 3.147, 18.496], [8.202, 4.459, 13.14], [4.548, 6.209, 16.033], [8.311, 2.31, 14.725], [0.754, 8.124, 15.789], [3.695, 6.177, 18.308]]}, "structure_after_r2SCAN": {"cell_angstrom": [10.5, 10.5, 30.0], "elements": "O O Si O Si Si Si O O O O Si O O O O O O O Si O Si O Si O Si Si O O Si O Si O O O O O Si O O Si O Si Si O O Si O O O O Si Si O O O Si O Si O O O O O O O O Si O Si Si O O O O O Hf O O Hf Hf Hf O O Hf O O O O O Hf O O Hf Hf Hf Hf O O O O O Hf O Hf O O O Hf O O O O O O O Hf Hf Hf Hf Hf O Hf Hf O O O O O O Hf O O Hf O O O Hf O O Hf O O O O Sn O Sn O Sn O O O O O O O O Sn Sn Sn O Sn O O O Sn O", "tags": "101011100100100101101010100100100100001110111010000001001110011101100010112121111111211222211212121111211221211222221111112121111111211112211111111111111111111111111111", "positions_angstrom": [[9.448, 0.287, 12.524], [4.858, 1.587, 7.773], [4.909, 6.764, 9.684], [4.294, 5.002, 6.851], [2.691, 0.179, 18.464], [1.73, 3.296, 12.681], [7.704, 5.548, 16.272], [9.667, 4.363, 6.256], [8.791, 8.791, 8.399], [2.069, 1.408, 17.535], [9.619, 6.216, 7.919], [8.195, 3.984, 6.876], [3.981, 5.802, 10.579], [8.882, 0.385, 5.304], [7.023, 5.058, 6.52], [8.954, 2.96, 10.843], [2.601, 3.229, 6.04], [1.297, 10.229, 11.547], [8.035, 5.334, 10.616], [2.325, 1.642, 6.14], [3.664, 9.586, 17.76], [7.65, 1.052, 6.15], [1.902, 6.928, 11.694], [9.894, 7.629, 8.655], [5.707, 7.761, 10.686], [5.708, 5.776, 7.108], [1.197, 8.036, 6.38], [9.949, 5.98, 12.313], [0.794, 8.129, 7.977], [0.125, 5.529, 6.825], [6.066, 8.655, 13.347], [8.999, 10.402, 8.405], [2.305, 1.253, 7.744], [2.69, 3.34, 15.216], [0.942, 1.291, 5.398], [7.701, 0.554, 7.702], [5.988, 5.991, 8.696], [3.509, 1.893, 8.65], [3.701, 1.2, 10.04], [7.335, 6.722, 12.596], [3.214, 6.001, 12.006], [0.524, 9.231, 5.527], [6.678, 8.086, 11.945], [0.337, 10.017, 12.843], [3.523, 0.902, 19.663], [8.339, 3.732, 8.473], [0.321, 7.229, 11.73], [3.242, 3.494, 8.66], [4.696, 9.592, 7.216], [5.389, 7.23, 6.446], [7.774, 2.646, 6.097], [4.857, 0.524, 6.515], [4.173, 8.086, 7.124], [6.331, 3.28, 10.177], [3.883, 7.493, 8.618], [3.593, 0.827, 5.531], [7.876, 3.843, 10.021], [7.97, 2.87, 17.585], [8.393, 5.555, 12.191], [1.544, 5.079, 7.485], [6.196, 0.616, 5.617], [0.868, 0.093, 14.234], [4.277, 6.584, 13.05], [10.216, 7.511, 10.239], [0.556, 6.672, 5.759], [9.1, 0.387, 9.943], [2.621, 4.602, 12.524], [10.387, 0.167, 5.884], [2.803, 8.039, 6.263], [2.924, 4.26, 7.255], [8.332, 0.07, 11.398], [10.269, 0.291, 7.495], [4.71, 2.327, 21.265], [8.059, 0.595, 21.742], [5.664, 4.089, 22.778], [6.837, 9.307, 20.19], [1.389, 5.835, 23.755], [4.624, 5.965, 21.099], [4.747, 2.824, 17.161], [1.216, 5.847, 18.978], [6.018, 9.438, 17.425], [5.071, -0.068, 14.348], [7.856, 5.783, 17.896], [8.129, 7.667, 21.776], [9.074, 0.587, 23.532], [6.183, 0.772, 18.351], [9.728, 1.598, 19.181], [5.662, 0.588, 22.785], [7.86, 2.336, 23.879], [2.719, 7.587, 23.716], [6.552, 5.841, 22.16], [5.393, 7.598, 18.185], [7.89, 9.047, 17.948], [1.389, 9.332, 23.758], [3.538, 7.597, 21.865], [6.552, 2.338, 22.16], [5.095, 2.296, 19.169], [7.858, 5.831, 23.875], [7.086, 0.981, 11.793], [2.294, 7.387, 20.127], [2.288, 5.755, 22.005], [6.993, 6.183, 20.18], [9.076, 4.087, 23.52], [7.04, 2.261, 20.136], [1.94, 1.51, 15.269], [2.715, 0.585, 23.706], [-0.362, 2.329, 22.816], [6.486, 0.197, 15.888], [6.552, 9.339, 22.163], [8.035, 4.13, 21.657], [1.522, 4.372, 17.461], [7.858, 9.333, 23.886], [-0.363, 5.834, 22.819], [-0.364, 9.333, 22.828], [5.662, 7.589, 22.787], [0.349, 4.082, 24.592], [3.427, 4.029, 21.837], [3.673, 0.609, 21.903], [6.603, 2.29, 16.215], [8.042, 4.019, 19.21], [3.281, 7.684, 16.875], [9.255, 5.288, 15.708], [9.074, 7.587, 23.528], [8.204, 7.773, 19.55], [2.717, 4.089, 23.704], [2.165, 3.993, 19.876], [9.397, 9.446, 20.034], [2.044, 9.389, 21.844], [1.381, 9.939, 19.008], [0.415, 3.417, 13.566], [5.149, 5.928, 19.142], [4.499, 9.32, 21.414], [0.349, 0.587, 24.602], [8.132, 0.462, 19.592], [4.283, -0.209, 12.555], [7.137, 6.893, 15.541], [5.951, 4.137, 18.997], [1.388, 2.334, 23.753], [0.348, 7.581, 24.6], [5.628, 1.977, 14.228], [0.734, 8.75, 20.36], [3.596, 3.908, 19.585], [1.27, 7.206, 17.532], [2.307, 2.296, 21.966], [10.094, 4.37, 19.111], [3.406, 4.336, 16.67], [5.938, 3.618, 11.543], [9.566, 3.503, 14.943], [4.914, 8.605, 15.69], [2.897, 0.786, 11.717], [2.209, 7.975, 15.288], [3.518, 0.414, 15.38], [7.837, 9.033, 11.331], [1.433, 2.629, 11.22], [6.724, 4.34, 15.789], [2.607, 2.019, 13.249], [0.089, 2.339, 16.209], [-0.338, 7.052, 19.735], [5.46, 7.03, 14.545], [7.019, 2.585, 12.932], [0.107, 2.546, 9.668], [0.033, 8.412, 12.808], [0.504, 2.758, 18.187], [8.171, 4.282, 13.178], [4.248, 6.018, 15.861], [8.125, 2.172, 14.671], [0.273, 7.877, 15.787], [3.353, 5.92, 18.141]]}, "run_times": ["melt and quench of 2 cells with the learned potential PET-MAD, 64 runs (168 atoms): 2,210 to 6,397 s each on 4 vCPUs (AMD EPYC, Intel Xeon).", "r²SCAN relaxation, 126 runs (168 atoms): 108 to 1,826 s each on 16 vCPUs (AMD EPYC, Intel Xeon).", "HSE06 single point, 4 runs (168 atoms): 455 to 894 s each on 16 vCPUs (AMD EPYC, Intel Xeon)."]}